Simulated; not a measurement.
{"compound": "Al2(C11H21N3Si2)2(Me)2", "formula": "C24H48Al2N6Si4", "g_per_mol": 587.0, "ligands_with_charges_guessed_from_their_bond_lengths": {"C11H21N3Si2": "C[Si](C)(C)N=c1cccc([N-][Si](C)(C)C)[n-]1, bound by 3 N to 2 metal atoms", "Me": "[CH3-], bound by 1 C"}, "crystal": "The start is a measured structure (at 100 K, Bawari et al., 2018, doi:10.1039/c8cc05154b; COD 7121976). As it's used here, it's in P2_1/c and is made of molecules, with 4 C24H48Al2N6Si4 in a primitive cell.", "method": "Plane-wave PAW DFT in VASP 6.6.1, at 520 eV, without spin–orbit coupling. rev-vdW-DF2 relaxed the crystal, with its cell and in its starting symmetry unless a mode at Γ proved clearly unstable, and the free molecule. r²SCAN-D4, r²SCAN+rVV10 and, in all but the dearest crystals, PBE0-D4 are single points on those structures. The compound is taken to stay this crystal and to evaporate whole: melting, other crystal forms, the loss of a ligand and decomposition weren't calculated, so a value doesn't show that it can be sublimed. Each molecule is in a cube that keeps it over 9 Å from its images, with a dipole correction. The crystal's k-mesh is 2×1×1 for its energies, in a primitive cell of 12.5×16.0×17.1 Å, and repeats over at least 10.5 Å for its relaxation. PBE0's exact exchange is cut off at 7 Å in both phases. No other size of molecule was tried in the vapour. Its vibrations weren't calculated, so it has no vapour pressure, and the crystal's stability is untested.", "known_errors": ["In a check against measurements, rev-vdW-DF2 met our marks for enthalpies and temperatures, but missed our mark for changes between like compounds. They're mostly halides, carbonyls, cyclopentadienyls and β-diketonates, with no amide or alkoxide. Some vibrations, single points and gases' shapes were redone after its first scores.", "On 69 measured crystals the enthalpy's mean error was 13% in rev-vdW-DF2, 13% in r²SCAN-D4, 19% in r²SCAN+rVV10 and 11% in PBE0-D4, with biases of +8%, +3%, +17% and +3%. Part of that is the measurements', as two of one compound differ by 13% on average, in the 39 that have several. In rev-vdW-DF2 the change between 92 like pairs was off by 14 kJ/mol (81% of its mean size), with the right sign in 40 of the 53 changes of 10 kJ/mol or more.", "On 29, the kelvins at which a measured pressure is reached were off by 8%, 12%, 8% and 12%, in that order of methods, and the pressures by a mean 1.0, 1.6, 1.0 and 1.7 powers of ten. For the 16 metal-organics, hypothetical packings included, log10 of the calculated pressure over the measured one averaged +1.2, +1.9, +0.1 and +2.4, and 9 M(acac)3's entropies of sublimation were 12 to 20% too high, which r²SCAN+rVV10's high enthalpies offset.", "Hypothetical packings were off by 24% in 25 enthalpies and 15% in 6 temperatures, in rev-vdW-DF2. The worst temperature, ZrBr4's, was off by -44%.", "A second DFT program, our DFT code, repeated 44 early crystals' static energies on the same structures. It differed by a mean 1.5% in r²SCAN+rVV10, but was always lower in rev-vdW-DF2: by 4 to 7% for compounds with carbon, and by up to 18% for halides.", "In small crystals, 680 eV (six tested) or finer grids (five) moved the static energies by 0.6% at most. Another 3 Å on the least vacuum and the mesh's least repeat (eleven) moved them by up to 0.3%, or 2% in SbI3. A larger cell for the vibrations moved six crystals' entropies by up to 1.6%, and their lowest optical modes by up to 7%, but in 39 whose first cell had forces of over 0.04 eV/Å it moved the entropy by up to 6%, and in 17 of those a low mode by 10 to 58%. ", "For a random 30 early molecules of over 35 atoms, a longer search of the gas's shapes, from another seed, gained at most 0.6 kJ/mol (0.3% of the static energy). "], "spin": {"net_unpaired_electrons": "0", "about": "No other spin of the crystal's own molecule was calculated. The monomer's spin was chosen separately."}, "sublimation": [{"change": "Al2(C11H21N3Si2)2(Me)2, crystal → Al2(C11H21N3Si2)2(Me)2, gas", "static_energy_kJ_per_mol": {"rev-vdW-DF2": 157.9, "r²SCAN-D4": 139.4, "r²SCAN+rVV10": 156.8, "PBE0-D4": 140.7, "range": "18.5 kJ/mol, 12% of their mean size"}, "enthalpy_at_298_K_kJ_per_mol_guessed_as_2RT_less": {"rev-vdW-DF2": 153.0, "r²SCAN-D4": 134.4, "r²SCAN+rVV10": 151.8, "PBE0-D4": 135.7, "range": "18.6 kJ/mol, 13% of their mean size"}}, {"change": "1/2 Al2(C11H21N3Si2)2(Me)2, crystal → AlC12H24N3Si2 (the monomer), gas", "static_energy_kJ_per_mol": {"rev-vdW-DF2": 328.3, "r²SCAN-D4": 332.9, "r²SCAN+rVV10": 342.0, "PBE0-D4": 337.4, "range": "13.7 kJ/mol, 4% of their mean size"}, "enthalpy_at_298_K_kJ_per_mol_guessed_as_2RT_less": {"rev-vdW-DF2": 323.4, "r²SCAN-D4": 328.0, "r²SCAN+rVV10": 337.1, "PBE0-D4": 332.4, "range": "13.7 kJ/mol, 4% of their mean size"}}], "parts_of_the_first_static_energy_kJ_per_mol": {"parting_the_rigid_molecules_in_rev-vdW-DF2": 167.9, "their_relaxing_in_the_gas_in_rev-vdW-DF2": -9.9, "the_D4_term_of_r²SCAN-D4": 109.0, "the_D4_term_of_PBE0-D4": 173.2}, "in_rev-vdW-DF2": {"mean_bonds_Å": {"measured": {"Al–N": 1.897, "Al–C": 1.94}, "relaxed_crystal": {"Al–N": 1.915, "Al–C": 1.962}, "gas": {"Al–N": 1.915, "Al–C": 1.959}}, "crystal": {"density_g_per_cm3": 1.136, "short_contacts_between_molecules_Å": {"C···H": 2.78, "H···H": 2.21, "C···C": 3.36, "Al···C": 4.23}, "space_group": "P2_1/c", "hall_symbol": "-P 2ybc", "cell_Å_and_degrees": [17.11, 12.535, 16.01, 90.0, 91.892, 90.0], "fractional_sites": "Si 0.5502 0.3141 0.2252; Si 0.7647 0.6277 0.9777; Si 0.7154 0.0446 0.0361; Si 0.9544 0.5606 0.2675; Al 0.6552 0.3074 0.0602; Al 0.7731 0.5493 0.1725; N 0.7617 0.3523 0.0379; N 0.7573 0.4063 0.2175; N 0.6396 0.3250 0.1740; N 0.7832 0.5350 0.0579; N 0.7192 0.1840 0.0373; N 0.8650 0.5052 0.2362; C 0.7333 0.2344 0.2722; C 0.8912 0.4129 0.0217; C 0.9145 0.3068 0.0099; C 0.8070 0.2374 0.3125; C 0.7091 0.3211 0.2220; C 0.8127 0.4346 0.0375; C 0.8619 0.2226 0.0132; C 0.8576 0.3234 0.3039; C 0.5166 0.1715 0.2336; C 0.5633 0.3752 0.3318; C 0.4728 0.3897 0.1644; C 0.8515 0.7179 0.9637; C 0.7446 0.5537 0.8772; C 0.6771 0.7099 0.0044; C 0.6112 0.0085 0.0550; C 0.7458 0.9917 0.9324; C 0.7812 0.9871 0.1214; C 0.9782 0.5382 0.3820; C 0.0375 0.5082 0.2055; C 0.9440 0.7073 0.2461; C 0.5716 0.3487 0.9800; C 0.7162 0.6719 0.2167; C 0.7831 0.2470 0.0283; C 0.8312 0.4101 0.2549; H 0.6957 0.1645 0.2766; H 0.9332 0.4784 0.0226; H 0.9760 0.2896 0.9988; H 0.8260 0.1696 0.3511; H 0.8803 0.1403 0.0040; H 0.9153 0.3245 0.3349; H 0.4996 0.1396 0.1713; H 0.5621 0.1186 0.2610; H 0.4650 0.1656 0.2729; H 0.6102 0.3367 0.3697; H 0.5086 0.3679 0.3660; H 0.5770 0.4609 0.3267; H 0.4193 0.3922 0.2011; H 0.4573 0.3519 0.1042; H 0.4908 0.4724 0.1523; H 0.8677 0.7605 0.0221; H 0.8396 0.7783 0.9148; H 0.9024 0.6709 0.9446; H 0.7966 0.5091 0.8582; H 0.7292 0.6105 0.8266; H 0.6956 0.4973 0.8829; H 0.6280 0.6581 0.0212; H 0.6579 0.7583 0.9499; H 0.6894 0.7646 0.0570; H 0.5705 0.0507 0.0116; H 0.5953 0.0278 0.1194; H 0.6018 0.9222 0.0457; H 0.7409 0.9041 0.9309; H 0.7087 0.0242 0.8809; H 0.8068 0.0124 0.9194; H 0.7776 0.8991 0.1216; H 0.8430 0.0085 0.1136; H 0.7643 0.0157 0.1834; H 0.9291 0.5598 0.4215; H 0.0282 0.5894 0.4007; H 0.9952 0.4551 0.3961; H 0.0420 0.4207 0.2086; H 0.0933 0.5415 0.2302; H 0.0308 0.5313 0.1392; H 0.9349 0.7228 0.1785; H 0.9978 0.7494 0.2671; H 0.8944 0.7425 0.2786; H 0.5492 0.4293 0.9933; H 0.5212 0.2937 0.9791; H 0.5939 0.3496 0.9161; H 0.6573 0.6824 0.1880; H 0.7484 0.7472 0.2076; H 0.7097 0.6620 0.2847"}, "gas": {"Al2(C11H21N3Si2)2(Me)2": {"search": "The learned potential OrbMol-v2 relaxed 32 shaken starts, with any groups turned, and no other isomer tried. DFT relaxed the shape that it has in the crystal's start, and the potential's lowest. They ended within 0.3 kJ/mol.", "ligand_atoms_at_bonding_distance": "Al has 1 C and 3 N (×2)", "dipole_D": 2.38, "structure_Å": "Si -2.303 1.669 -2.747; Si 3.897 0.305 -0.595; Si -2.461 -3.614 -1.038; Si 1.088 1.913 3.918; Al -0.486 -0.939 -1.922; Al 1.173 1.790 0.481; N 0.642 -1.291 -0.362; N -0.699 1.220 0.481; N -1.517 0.575 -1.616; N 2.263 0.348 0.052; N -1.120 -2.504 -0.987; N 0.499 1.736 2.289; C -2.971 0.565 0.396; C 2.076 -1.673 1.480; C 1.364 -2.848 1.757; C -3.051 0.758 1.781; C -1.750 0.795 -0.255; C 1.683 -0.877 0.394; C 0.269 -3.242 0.995; C -1.952 1.157 2.534; C -4.088 1.177 -3.102; C -2.279 3.392 -1.995; C -1.357 1.671 -4.367; C 5.206 0.208 0.757; C 4.041 -1.210 -1.699; C 4.205 1.856 -1.605; C -3.524 -3.026 -2.469; C -1.881 -5.377 -1.344; C -3.438 -3.532 0.568; C 2.919 2.278 3.736; C 0.230 3.332 4.806; C 0.840 0.315 4.880; C 0.324 -1.266 -3.675; C 1.541 3.575 -0.236; C -0.105 -2.418 -0.086; C -0.737 1.375 1.852; H -3.823 0.202 -0.177; H 2.899 -1.346 2.114; H 1.665 -3.462 2.610; H -4.001 0.569 2.288; H -0.290 -4.148 1.226; H -2.018 1.290 3.614; H -4.146 0.159 -3.519; H -4.711 1.207 -2.194; H -4.540 1.865 -3.836; H -2.804 3.419 -1.026; H -2.775 4.115 -2.663; H -1.246 3.737 -1.828; H -1.400 0.702 -4.885; H -0.298 1.930 -4.217; H -1.798 2.427 -5.038; H 5.136 1.067 1.443; H 6.217 0.213 0.318; H 5.111 -0.712 1.356; H 3.328 -1.159 -2.538; H 3.838 -2.139 -1.142; H 5.056 -1.290 -2.121; H 3.453 1.978 -2.400; H 5.195 1.780 -2.085; H 4.203 2.769 -0.993; H -2.956 -3.033 -3.414; H -3.882 -1.999 -2.295; H -4.406 -3.671 -2.605; H -2.736 -6.069 -1.407; H -1.320 -5.444 -2.289; H -1.221 -5.738 -0.539; H -4.328 -4.181 0.525; H -2.835 -3.851 1.434; H -3.774 -2.501 0.761; H 3.436 1.446 3.230; H 3.399 2.424 4.717; H 3.086 3.193 3.143; H 0.379 4.279 4.263; H 0.629 3.460 5.825; H -0.856 3.166 4.894; H -0.226 0.059 4.987; H 1.267 0.391 5.893; H 1.331 -0.525 4.363; H 0.937 -0.424 -4.036; H -0.423 -1.481 -4.457; H 0.981 -2.150 -3.607; H 1.624 3.595 -1.334; H 2.468 4.015 0.167; H 0.717 4.252 0.048"}, "AlC12H24N3Si2 (the monomer)": {"search": "The learned potential OrbMol-v2 relaxed 40 shaken starts, with its groups turned and its ligands swung about the metal. DFT relaxed the shape that it has in the crystal's start, and the potential's lowest. The second ended lower, by 1.4 kJ/mol. The potential then pulled loose donor atoms onto the metal, and searched again if that helped. DFT relaxed the result, which gained under 0.3 kJ/mol, if anything.", "net_unpaired_electrons": 0, "ligand_atoms_at_bonding_distance": "Al has 1 C and 2 N", "dipole_D": 5.24, "structure_Å": "Si -2.465 2.459 2.147; Si 2.333 -2.318 -2.022; Al 0.733 0.653 -1.561; N -1.408 1.678 1.032; N -0.057 0.115 -0.002; N 1.325 -1.070 -1.324; C -1.092 -0.576 2.028; C -0.475 -1.793 1.892; C -0.906 0.484 1.050; C 0.383 -2.111 0.798; C 0.911 2.124 -2.804; C 0.568 -1.122 -0.138; C -4.131 1.578 2.288; C -1.698 2.610 3.867; C -2.769 4.191 1.484; C 3.023 -1.563 -3.596; C 3.729 -2.769 -0.850; C 1.313 -3.841 -2.426; H -1.740 -0.378 2.881; H -0.644 -2.560 2.653; H 0.862 -3.084 0.711; H 1.249 3.031 -2.282; H -0.062 2.359 -3.265; H 1.627 1.895 -3.607; H -4.603 1.482 1.297; H -4.822 2.143 2.936; H -4.031 0.565 2.708; H -1.524 1.627 4.332; H -2.351 3.188 4.541; H -0.727 3.128 3.814; H -1.820 4.744 1.392; H -3.438 4.769 2.143; H -3.229 4.150 0.484; H 3.623 -0.663 -3.383; H 2.219 -1.283 -4.296; H 3.679 -2.278 -4.118; H 4.376 -3.546 -1.289; H 4.358 -1.891 -0.631; H 3.349 -3.153 0.109; H 1.940 -4.623 -2.885; H 0.847 -4.273 -1.527; H 0.504 -3.598 -3.134"}}}, "run_times": ["r²SCAN single point on a molecule, to choose its spin, in VASP (84 atoms): 90 s on 32 vCPUs (AMD EPYC).", "rev-vdW-DF2 relaxation of a crystal and its cell in VASP (336 atoms): 3,895 s on 32 vCPUs (Intel Xeon).", "single points on a crystal, up to r²SCAN+rVV10, in VASP (336 atoms): 1,822 s on 32 vCPUs (AMD EPYC).", "single points on a crystal, up to PBE0, in VASP (336 atoms): 4,808 s on 32 vCPUs (AMD EPYC).", "rev-vdW-DF2 single point on a molecule in its crystal's shape, in VASP (84 atoms): 119 s on 32 vCPUs (Intel Xeon).", "a search of a molecule's shapes, with the learned potential OrbMol-v2, 7 runs (42 to 84 atoms): 49 to 325 s each on 8 vCPUs (AMD EPYC, Intel Xeon).", "rev-vdW-DF2 relaxation of a molecule in VASP, 2 runs (84 atoms): 1,702 to 1,719 s each on 32 vCPUs (AMD EPYC, Intel Xeon).", "single points on a molecule, up to r²SCAN+rVV10, in VASP (84 atoms): 540 s on 32 vCPUs (AMD EPYC).", "single points on a molecule, up to PBE0, in VASP (84 atoms): 2,455 s on 32 vCPUs (AMD EPYC).", "r²SCAN single point on a molecule, to choose its spin, in VASP, 2 runs (42 atoms): 85 to 141 s each on 16 vCPUs (AMD EPYC).", "rev-vdW-DF2 relaxation of a molecule in VASP, 7 runs (42 atoms): 575 to 3,334 s each on 16 vCPUs (AMD EPYC, Intel Xeon).", "single points on a molecule, up to r²SCAN+rVV10, in VASP, 2 runs (42 atoms): 356 to 2,584 s each on 16 vCPUs (AMD EPYC).", "single points on a molecule, up to PBE0, in VASP (42 atoms): 258 s on 16 vCPUs (AMD EPYC)."]}